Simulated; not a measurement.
{"property": "core-level binding energies and their shifts (XPS)", "surface": "bare NiSi(010), in the setting Pnma, whose b is the shortest axis", "species": "F (fluorine atom), adsorbed whole. It is bonded to 1 Si of the surface.", "structure_from": "r²SCAN+rVV10 in our DFT code relaxed it, after a search with a learned potential. It's the lowest structure found in which the adsorbate stays whole, and its reactions, which may lead lower, weren't searched for. In that functional it lies at -5.57 eV from the clean slab and the free adsorbate.", "series": ["Core levels after adsorption of single atoms on bare NiSi(010), in the setting Pnma, whose b is the shortest axis, changing the element", "Core levels after adsorption of the radicals CH3, NH2, OH and F on bare NiSi(010), in the setting Pnma, whose b is the shortest axis, changing the element", "Core levels after adsorption of F on bare silicides and aluminides, changing the compound"], "slab": "The slab was cut from the bulk crystal, with 5 atomic layers. The lowest 2 are held at the bulk's places. Here its cell has 40 Ni, 40 Si and F in all, on 1.13 nm², which makes 0.89 of the added species per nm². This five-layer slab takes a (1×2) distortion of up to 0.5 Å, which is calculated and not a measured one, and an adsorbate can change it. The clean face is metastable, as a rearranged form of a slab of 80 atoms lies about 0.1 eV lower in r²SCAN+rVV10.", "definition": "A binding energy is the energy that takes one electron out of that atom's core shell, with the other electrons relaxed and the nuclei held, as in the main line of an X-ray photoelectron spectrum (XPS). It counts from the Fermi level. For a shift from a gas, the clean face's work function is added. A shift is this line less the other, so that a positive one is a higher binding energy. Its initial-state part is the change in the depth of the shell's Kohn–Sham level without a hole, and its final-state part is the rest, which is negative where the hole is better screened. Satellites, multiplets and vibrations are left out.", "method": "Plane-wave PAW DFT in VASP 6.6.1, in r²SCAN, RPBE and PBEsol, all on that one structure, with a cutoff of 450 eV, real-space projectors, Gaussian smearing of 0.15 eV, a shifted 3×3 mesh, and the Coulomb kernel cut off across the vacuum. The PAW files are Ni, Si_GW and F. Each energy is the difference of two self-consistent total energies, with and without the hole (ΔSCF). The hole is spherical and has no spin, and the rest of the core is frozen. The runs have no spin. The electron goes to the Fermi level. Our own classical correction, for a charge and its mirror image with the calculated dipole, takes out the repulsion of the hole's periodic images. Charges are Bader's, from critic2, and count the hole's own. They're only a rough guide to a shift, since a hole makes its atom's basin swell, and the border between two atoms of one element moves easily. So a species' gain of Bader electrons overstates what the hole draws from the slab, most of all where its atom is bonded to the surface. A bond here is a distance within about 0.4 Å of the sum of two covalent radii.", "scale": "The calculation gives only differences, so each functional is made to match one measured line of each element, which no shift depends on: F 1s at 694.31 eV in HF gas (as given by Beach, 1985); Si 2p3/2 at 107.1 eV in SiH4 gas (our estimate from the 107.3 eV that Ozaki et al., 2016 give for Si 2p, which we take for the doublet's centre); Ni 2p3/2 at 852.8 eV from the Fermi level in NiAl (as given by Hsu et al., 1988).", "known_errors": "Our lab check was on faces of metals, clean and with atoms or small molecules. r²SCAN missed 19 measured shifts of the substrate's own top atoms by 0.07 eV on average, or 20% of their mean size (RPBE by 0.06 eV and PBEsol by 0.06 eV), and by 0.1 at most, and had the right sign in 15 of the 15 of 0.2 eV or more. It missed 34 binding energies by 0.20 eV on average, or 0.05% (RPBE by 0.26 eV and PBEsol by 0.27 eV), and by 0.7 at most. In a change of those from one species or surface to another it missed by 0.29 eV, or 23% of the changes' mean size. That met our own marks. It had no case like this one, with such a species on this sort of substrate, so these values' errors may be larger. The scale of Ni is set in a metallic crystal, and carries over to other materials less well. On such scales r²SCAN's binding energies of gases were off from measurements by -0.1 to +0.1 eV for Sn, -1.2 to -0.3 eV for Ti, -1.1 to -0.3 eV for Cr, +0.3 to +0.4 eV for Fe and +0.2 to +0.9 eV for Co (at most 0.3%), and no other element was tested. A distance between such a line and another element's has that error too, and shifts between like compounds should be surer. On the molecules by which we chose the PAW files, r²SCAN's shifts differed on average from those of all-electron PySCF, whose whole core relaxes, by 0.03 eV for F (3%; 8 molecules; 0.01 eV in the final-state part alone), 0.18 eV for Si (7%; 6 molecules; 0.11 eV in the final-state part alone) and 0.08 eV for Ni (8%; 3 molecules; 0.23 eV in the final-state part alone). In tests on Al, Cu or Ru, a line moved by 0.02 eV on average and 0.07 at most with the holes twice as far apart, at the same coverage (6 holes, in PBEsol); by 0.01 eV on average and 0.02 at most with a finer k-mesh (6 holes, in PBEsol); by 0.04 eV on average and 0.14 at most with a cutoff of 600 eV and exact projectors (6 holes, in r²SCAN). At the top of a tall species the holes' distance moved one by 0.11 eV. No thicker slab of a metal was tested. No shift of a surface species from a free molecule was checked against measurements, and such a one also has the error of the face's vacuum level. The lines are for this coverage, and include the field of the species in the other cells. In three PBEsol tests outside metals, a quarter of the coverage moved a line by 0.14 to 0.37 eV, or 14 to 27% of the species' change to the vacuum level. A line also depends on its structure: bonds 0.02 Å shorter moved one molecule's Hf 4f by 0.22 eV.", "substrate": {"about": "Its own lines are of a hole in a supercell of 96 atoms of the bulk crystal, at the slab's calculated lattice. The scales' crystals have lattices of their own, so even a pure metal's line can differ a little from the one that sets its scale.", "binding_energy_eV": {"Ni 2p3/2": {"r²SCAN": 853.74, "RPBE": 853.68, "PBEsol": 853.66}, "Si 2p3/2": {"r²SCAN": 99.57, "RPBE": 99.68, "PBEsol": 99.77}}, "clean_face's_work_function_eV": {"r²SCAN": 4.72, "RPBE": 4.54, "PBEsol": 4.73}, "work_function_with_the_species_in_r²SCAN_eV": 4.93}, "lines": [{"line": "F 1s", "atom": "F1", "which_is": "F, bonded to Si of the surface", "atoms_like_it_with_itself": 1, "bond_lengths_ang": {"surface Si": [1.61]}, "height_over_the_clean_face's_outermost_heavy_atom_ang": 1.6, "binding_energy_eV": {"r²SCAN": 685.08, "RPBE": 685.03, "PBEsol": 685.1}, "shifts": [{"from": "free HF's F bonded to H", "eV": {"r²SCAN": -4.51, "RPBE": -4.74, "PBEsol": -4.48}, "initial-state_part_in_r²SCAN_eV": 0.03, "final-state_part_in_r²SCAN_eV": -4.54}], "in_r²SCAN": {"bader_charge_without_and_with_the_hole_e": [-0.87, -0.08], "species'_gain_of_bader_electrons_with_the_hole": 0.21, "correction_for_the_hole's_images_already_included_eV": -0.02}}, {"line": "Si 2p3/2", "atom": "Si2", "which_is": "surface Si bonded to 4 Ni and Si, and to F of the species", "atoms_like_it_with_itself": 1, "bond_lengths_ang": {"Ni": [2.26, 2.37, 2.42, 2.44], "Si": [2.48], "species F": [1.61]}, "height_over_the_clean_face's_outermost_heavy_atom_ang": 0.1, "binding_energy_eV": {"r²SCAN": 100.06, "RPBE": 100.11, "PBEsol": 100.2}, "shifts": [{"from": "the substrate's own line", "eV": {"r²SCAN": 0.5, "RPBE": 0.43, "PBEsol": 0.43}, "initial-state_part_in_r²SCAN_eV": 0.21, "final-state_part_in_r²SCAN_eV": 0.29}], "in_r²SCAN": {"bader_charge_without_and_with_the_hole_e": [1.06, 0.41], "correction_for_the_hole's_images_already_included_eV": 0.0}}], "agreement_of_the_functionals": {"shifts_whose_sign_they_agree_on": 2, "shifts_whose_sign_they_disagree_on": 0, "their_mean_span": "0.16 eV, or 6% of the shifts' mean size"}, "clean_face's_top_atoms'_binding_energies_in_r²SCAN_eV": ["Si bonded to 4 Ni and Si, 0.0 Å deep: 98.99", "Si bonded to 5 Ni, 0.0 Å deep: 99.49", "Si bonded to 6 Ni and Si, 1.7 Å deep: 99.35"], "structure": {"about": "In Å, with z along the outward normal. The atoms with lines are numbered, and the rest of the species and the slab's nearest atoms follow.", "cell_ang": [[10.179, 0.0, 0.0], [0.0, 11.095, 0.0], [0.0, 0.0, 19.0]], "atoms": ["F1 0.00 0.00 0.00", "Si2 -0.34 0.59 -1.46", "Ni -2.03 2.08 -1.61", "Ni -1.91 -0.43 -2.91", "Ni 0.53 2.84 -1.70", "Ni 0.62 -1.02 -3.01", "Si 1.52 1.18 -2.99", "Si -1.04 3.07 -3.29", "Si -0.31 0.11 -4.78", "Si 2.20 -2.11 -1.60"]}, "run_times": ["the ground state of a slab in VASP, in PBEsol and then RPBE and then r²SCAN (81 atoms): 1,049 s on 16 vCPUs (AMD EPYC).", "a core hole of a slab in VASP, in PBEsol and then RPBE and then r²SCAN, 2 runs (81 atoms): 1,178 to 1,180 s each on 16 vCPUs (AMD EPYC)."]}